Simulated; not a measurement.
{"formula": "CsIn(HPO4)2", "space_group": "P-1", "property": "orbital make-up of the electronic states", "method": {"name": "r²SCAN, with Löwdin's projections of the states", "program": "our DFT code", "known_error": "In our tests on 61 crystals, our DFT code and VASP agreed within 0.05 eV on a centre and 1 point on a share nine times in ten, but another choice of orbitals often changes a share by 10 to 60% of itself, and typically moves a centre by 0.1 eV, or by 0.3 for an early metal's d and 0.7 for a metal's p."}, "notes": ["Our DFT code projects the states on free atoms' orbitals, made orthogonal by Löwdin's method, and our own script averages over energy, so counts and shares are approximate.", "A shell's centre is the mean energy of the middle 80% of its filled states, over all its element's atoms, and its marks are the means around their 10% and 90% points. Its count includes its share of the bonds, so a formally empty shell has one too.", "What a shell has below the lowest energy that is counted, as in the 2s bands of N, O and F, is left out, so its count can be short.", "Energies are from the valence-band top, and states are counted down to −12 eV, or −17 for Cs 5p and In 5s. A shell may have gaps between its marks, so its centre is a mean and needn't be a level. Weight in a distant band can pull a mark far out, and the centre too.", "The shares of the highest filled and the lowest empty state are means over any states that are degenerate with them. Those within 0.3 eV can differ, since a flatter band nearby can outweigh that state.", "The empty d shell of Cs isn't projected on, so the other atoms' shares take in part of that weight.", "These states are calculated without spin–orbit coupling, which would split Cs 5p and In 5p.", "The remaining notes are on the crystal's structure and ground state.", "The gap in r²SCAN is typically 20 to 30% too narrow, by our tests."], "caution": "Some of these results are doubtful; see the notes after them.", "values": {"filled_shells": {"Cs 5p": {"electrons_per_atom": 6.0, "centre_eV": -5.92, "lower_mark_eV": -6.3, "upper_mark_eV": -4.8}, "In 5s": {"electrons_per_atom": 0.5, "centre_eV": -6.27, "lower_mark_eV": -8.4, "upper_mark_eV": -2.6}, "In 5p": {"electrons_per_atom": 0.8, "centre_eV": -4.6, "lower_mark_eV": -7.2, "upper_mark_eV": -1.9}, "H 1s": {"electrons_per_atom": 0.4, "centre_eV": -7.5, "lower_mark_eV": -9.0, "upper_mark_eV": -3.9}, "P 3p": {"electrons_per_atom": 1.1, "centre_eV": -4.96, "lower_mark_eV": -7.5, "upper_mark_eV": -2.5}, "O 2p": {"electrons_per_atom": 5.0, "centre_eV": -2.69, "lower_mark_eV": -6.7, "upper_mark_eV": -0.4}}, "shares_within_0.3_eV_of_the_valence_band_top_percent": {"O 2p": 98, "the rest": 2}, "shares_within_0.3_eV_of_the_conduction_band_bottom_percent": {"In 5s": 37, "O 2p": 7, "H 1s": 2, "P 3p": 2, "In 5p": 1, "the rest": 51}, "shares_of_the_highest_filled_state_percent": {"O 2p": 98, "the rest": 1}, "shares_of_the_lowest_empty_state_percent": {"In 5s": 35, "O 2p": 5, "H 1s": 3, "P 3p": 1, "the rest": 56}}, "structure": {"cell": {"a": 7.411, "b": 9.13, "c": 9.836, "alpha": 65.46, "beta": 70.35, "gamma": 69.65}, "sites": [["Cs", "1a", 0, 0, 0], ["Cs", "2i", 0.1313, 0.1674, 0.5301], ["In", "1h", 0.5, 0.5, 0.5], ["In", "2i", 0.2982, 0.2834, 0.0501], ["H", "2i", 0.1155, 0.7299, 0.7438], ["H", "2i", 0.2292, 0.5443, 0.2814], ["H", "2i", 0.4339, 0.958, 0.7728], ["P", "2i", 0.0453, 0.4479, 0.7752], ["P", "2i", 0.409, 0.8796, 0.2331], ["P", "2i", 0.4092, 0.6546, 0.7833], ["O", "2i", 0.0559, 0.3772, 0.2144], ["O", "2i", 0.0974, 0.3195, 0.9238], ["O", "2i", 0.1034, 0.6194, 0.2549], ["O", "2i", 0.223, 0.7843, 0.7192], ["O", "2i", 0.2183, 0.4593, 0.6373], ["O", "2i", 0.2453, 0.0418, 0.2113], ["O", "2i", 0.3361, 0.5271, 0.9306], ["O", "2i", 0.3466, 0.748, 0.3854], ["O", "2i", 0.4039, 0.0784, 0.7574], ["O", "2i", 0.4471, 0.419, 0.3399], ["O", "2i", 0.4616, 0.8209, 0.0978], ["O", "2i", 0.4923, 0.2367, 0.1946]], "relaxed_in": "r²SCAN", "starting_structure": "a calculated one from the Open Quantum Materials Database"}, "ground_state": {"method": "r²SCAN", "program": "our DFT code", "energy_above_hull_meV_per_atom": 0, "magnetic_order": "none"}, "notes_on_the_results": {"notes": ["The highest energy at which Cs 5p holds most of the states is −5.61 eV, with no empty range between that and the next filled states.", "The rest of the states lies in shells that aren't named, such as most elements' outer s, or in no orbital, as between the atoms. At the conduction-band bottom it is so large that the named shells are a poor description. Most metals' empty p shells aren't projected on, so their neighbours' counts and shares take in part of that weight."]}, "run_times": {"this_property": ["Our DFT code, r²SCAN single point with density of states (42 atoms, 36 k-points, 392-point k-mesh for the density of states): 2.2 min on 16 vCPUs (AMD EPYC)."]}}